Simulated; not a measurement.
{"fragment": "SiH2F", "formula": "SiH2F", "face": "Ir(111)", "about": "Part of a network of reactions for the thermal atomic layer deposition of Ir on itself. The slab was cut from the crystal at rev-vdW-DF2's lattice (a = 3.859 Å), and is 11.1 Å thick, with its lowest 67% of atoms held. In rev-vdW-DF2's tests of this slab with Cl, CO and an adatom, a finer k-mesh than the energies' moved an energy of adsorption by up to 0.02 eV (1.0%), a wider cell (where the site was the same) by 0.05 eV (2.3%), and more held layers by 0.06 eV (2.9%), where the percentages are of those energies' mean size.", "method": "Plane-wave PAW DFT. rev-vdW-DF2 made the structures and vibrations, from starts that learned potentials proposed, and r²SCAN+rVV10, optB88-vdW and RPBE are single points on those structures. optB88-vdW is close kin to rev-vdW-DF2, so their agreement shows little, and RPBE has no dispersion, so it binds large fragments too weakly. A star marks what is adsorbed. Each fragment is alone in its cell on a clean face, where a film that grows is crowded and rough. Energies are electronic, with no zero-point energy unless they say so. The slab is Ir96, with its lowest 64 atoms held, in a cell of 1.03 nm² by 27.5 Å, with a dipole correction. Its k-mesh is 2×2 shifted for structures and 3×3 shifted for energies, which are extrapolated from a Gaussian smearing of 0.2 eV. Each energy had a search for lower electronic states. rev-vdW-DF2's also tested for a magnet, and the other methods have spin only where it found one. Free molecules and solids were relaxed in rev-vdW-DF2 too, in cells and meshes of their own, and each method has one cutoff for them and the slab. Atoms count as bonded within 1.22 times the sum of their covalent radii plus 0.1 Å, and hollows of different stacking aren't told apart. Wavenumbers are with the slab held still, so by the reduced mass the stretch of a bond to one of its atoms is too low, by up to about half where that atom is much the lighter.", "search": "The learned potential PET-MAD relaxed 40 starts, which were made by docking it at random sites. It then tried 16 changes to the lowest. Another learned potential relaxed 96 more starts. DFT relaxed 3 of the proposed structures.", "known_errors": ["Against 9 binding energies of H, O and small molecules on Ru, Rh and Ir, derived from measurements, the mean absolute error was 0.33 eV (29% of the mean size) in rev-vdW-DF2, 0.49 (43%) in r²SCAN+rVV10, 0.33 (29%) in optB88-vdW and 0.29 (25%) in RPBE. In rev-vdW-DF2, all of them were too strong. RPBE's error is mostly that of NH₃ and two alkanes, which it binds too weakly or not at all. In rev-vdW-DF2, 7 differences between them of over 0.2 eV (0.61 on average) were 25% off, and 100% had the right sign. So rev-vdW-DF2 missed our pass mark (0.2 eV and 25%, with differences under 50% off and 85% right in sign). Trends between faces are barely tested. No measured case had a halogen, a precursor or a large ligand, or was on Mo or a compound.", "A random 75 early fragments were searched again, about three times as hard and from another seed. In rev-vdW-DF2 that found a state over 0.1 eV lower (3% of a mean formation energy) in 6 of them, by at most 0.8 eV. The larger ones among them had had about 50 to 65 starts on PET-MAD, where later ones have 112."], "first_starts_that_became_something_else_on_PET-MAD": {"SiHF* + H*": 30, "SiF* + 2 H*": 4}, "formation_energy_eV": {"reaction": "HF(g) + SiH4(g) → SiH2F* + 1.5 H2(g)", "rev-vdW-DF2": -2.34, "r²SCAN+rVV10": -2.59, "optB88-vdW": -2.41, "RPBE": -1.72, "range": "0.87 eV, 38% of their mean size (0.25 eV without RPBE)", "signs": "agree"}, "in_rev-vdW-DF2": {"bonded": "Si to 1 Ir", "bonds_to_the_slab_Å": {"Si2–Ir(s)": [2.37]}, "own_bonds_Å": {"F1–Si2": 1.63, "Si2–H3": 1.5, "Si2–H4": 1.5}, "bader_charge_e": 0.42, "bader_charges_e": {"F1": -0.86, "Si2": 2.58, "H3": -0.64, "H4": -0.64}, "work_function_eV": {"clean": 5.75, "with_it": 5.92}, "d_band_centre_of_the_bonded_atoms_when_clean_eV": -2.13, "largest_move_of_a_slab_atom_Å": 0.1, "wavenumbers_cm-1": "23 32 49 163 319 477 699 786 823 910 2109 2117", "structure_Å": "F1 0.00 0.00 3.03; Si2 -0.88 1.25 2.47; H3 -2.24 1.08 3.06; H4 -0.24 2.48 3.05; Ir(s) -0.92 1.29 0.10"}, "run_times": ["a search for a fragment's poses with the learned potential PET-MAD (100 atoms): 268 s on 16 vCPUs (AMD EPYC).", "relaxations with a learned potential, and not DFT (100 atoms): 13 s on one shared H100.", "rev-vdW-DF2 relaxation of a slab, 4 runs (96 to 100 atoms): 58 to 187 s each on 16 vCPUs (AMD EPYC).", "rev-vdW-DF2 single point on a slab, with a search for lower electronic states, 3 runs (96 to 100 atoms): 30 to 914 s each on 16 vCPUs (AMD EPYC).", "r²SCAN+rVV10 single point on a slab, with a search for lower electronic states, 2 runs (96 to 100 atoms): 206 to 313 s each on 16 vCPUs (AMD EPYC).", "optB88-vdW single point on a slab, with a search for lower electronic states, 2 runs (96 to 100 atoms): 52 to 61 s each on 16 vCPUs (AMD EPYC).", "RPBE single point on a slab, with a search for lower electronic states, 2 runs (96 to 100 atoms): 39 to 69 s each on 16 vCPUs (AMD EPYC).", "rev-vdW-DF2 force constants of an adsorbate by finite differences in the DFT code (100 atoms): 592 s on 16 vCPUs (AMD EPYC)."]}